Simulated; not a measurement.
{"material": "amorphous SiO₂/largely crystalline HfO₂ with an oxide layer of 50% Lu and 50% Sr", "family": "dipole layers between amorphous silica and largely crystalline hafnia", "design": {"dopant": "Sr", "codopant": "Lu", "share": 50}, "added_cations_1e14_per_cm2": {"Lu": 3.63, "Sr": 3.63}, "method": "Learned potentials made this structure. NEP89 quenched the two films, and PET-MAD relaxed them, and then, with every mass set to 25 u, melted the middle of the stack at 5000 K, held it at 3200 K for 4.5 ps, cooled it to 1400 K in 9 ps and then to 100 K, and relaxed it. r²SCAN at 500 eV (PAW, Γ point, dipole correction) then relaxed it for up to 12 steps, towards 0.12 eV/Å. Atoms tagged 0 stayed where the potentials put them, and those tagged 2 moved as one body. The undoped stacks' and crystalline oxides' values were calculated beforehand in the DFT code, with the same PAW files. A threshold shift is the vacuum step of a blank, which is the same stack with a layer of HfO₂, less this stack's.", "check_against_measurements": "This method missed its check: for six elements, differences between mean shifts were 0.32 V off, where 0.25 was allowed and predicting no change gives 0.44. That supports a large change's direction, and not its size. The other quantities are unchecked. No measured shift was compared for Lu. Measured with Sr alone, in other stacks: the most negative of five caps of unknown dose (Kirsch et al., Applied Physics Letters, 2008), whose shifts were 0.25 to 0.6 V in size (Sivasubramani et al., VLSI Symposium 2007).", "limits": "There is no silicon channel, gate metal or fixed charge, and the layer was put at the interface by hand. The potentials have no explicit long-range electrostatics. PET-MAD's energies favour large dipoles more than r²SCAN's do, so it probably exaggerates differences between layers. The slab's free faces can set its gap. The melt's height is fixed by an assumed volume for each oxide, which the added thickness mostly repeats.", "note": "This is one small glass. Its step scatters from glass to glass by 0.6 to 1.2 V, depending on the layer, so only the mean of many is a prediction. A state's shares are as the DFT code divides it among the atoms, and another division would give other shares.", "zero_of_the_shifts": "The blank only adds HfO₂ to HfO₂, which should shift nothing, yet its vacuum step lies 0.26 ± 0.05 V from that of the stack with no layer, for an unknown cause. So the zero of these shifts is unsure by about that much, and those from the blank were mostly more negative than the measured ones.", "threshold_shift_of_all_cells_V": {"mean": -0.801, "standard_error": 0.08, "cells": 128, "mean_from_the_stack_with_no_layer": -0.537}, "r2SCAN": {"vacuum_step_hafnia_less_silica_eV": 0.459, "slab_gap_eV": 3.524, "highest_filled_state_shares": {"O": 0.96, "Si": 0.0, "Hf": 0.04, "Lu": 0.0, "Sr": 0.0}, "lowest_empty_state_shares": {"O": 0.67, "Si": 0.29, "Hf": 0.0, "Lu": 0.01, "Sr": 0.03}, "threshold_shift_V": -2.462, "largest_force_left_eV_per_angstrom": 0.06, "dopants": {"Lu": {"effective_coordination_number": 5.74, "oxygen_bond_angstrom": 2.231, "share_of_its_oxygens_on_Si": 0.75, "share_of_its_oxygens_on_Hf": 0.55}, "Sr": {"effective_coordination_number": 5.63, "oxygen_bond_angstrom": 2.543, "share_of_its_oxygens_on_Si": 0.69, "share_of_its_oxygens_on_Hf": 0.46}}, "Si_O_Si_bridges": 38, "oxygens_on_one_Si": 21, "O_O_bonds": 0}, "structure_from_the_learned_potentials": {"cell_angstrom": [10.5, 10.5, 30.0], "elements": "O O Si O Si Si Si O O O O Si O O O O O O O Si O Si O Si O Si Si O O Si O Si O O O O O Si O O Si O Si Si O O Si O O O O Si Si O O O Si O Si O O O O O O O O Si O Si Si O Hf O O Hf O Hf O O Hf O Hf O O O O O Hf Hf O O Hf O O O O Hf O O Hf O O O O O O O Hf Hf O O O O Hf O Hf O Hf Hf O O Hf Hf Hf O O Hf O O Hf O Hf O O O O Hf O Hf O O O O Lu Sr Sr Lu Sr Lu O O Lu Sr O O O O O O O O", "tags": "011100011011011010010101011011011011110001000101111110110001100010011101221111111222212112211211212112111122122121222221122211212222211122112121111111111111111111", "positions_angstrom": [[1.367, 3.552, 9.398], [0.324, 8.56, 15.258], [6.708, 5.092, 9.939], [3.578, 3.383, 10.857], [2.68, 0.043, 7.603], [1.785, 3.06, 7.902], [7.221, 2.867, 6.287], [5.474, 10.167, 14.941], [7.809, 8.451, 11.44], [1.906, 1.447, 7.835], [6.552, 0.178, 12.311], [3.535, 2.133, 14.21], [5.672, 4.278, 8.99], [1.392, 6.297, 13.767], [6.022, 7.448, 12.985], [3.459, 10.0, 8.949], [3.747, 6.398, 12.588], [0.466, 3.497, 6.977], [2.461, 7.602, 8.929], [2.047, 6.528, 12.364], [6.526, 1.433, 5.886], [5.347, 1.861, 18.552], [8.234, 2.994, 7.639], [7.637, 10.012, 11.009], [9.153, 5.465, 6.909], [7.648, 7.422, 12.672], [10.122, 3.252, 17.11], [6.089, 9.77, 7.12], [8.815, 0.528, 11.223], [6.073, 0.771, 13.968], [8.081, 5.749, 9.228], [0.756, 9.222, 11.335], [1.738, 5.377, 11.256], [5.876, 3.805, 6.5], [1.14, 2.917, 11.839], [3.157, 1.482, 15.624], [5.785, 6.232, 10.707], [2.07, 3.834, 10.831], [10.291, 7.312, 8.222], [7.688, 7.738, 7.698], [4.943, 3.433, 7.811], [6.116, 5.82, 16.165], [8.811, 6.591, 8.03], [9.366, 3.856, 6.757], [3.839, 0.305, 6.456], [4.228, 8.422, 11.058], [5.399, 0.698, 6.852], [8.846, 3.493, 13.014], [8.211, 5.974, 12.309], [8.427, 7.857, 14.026], [3.826, 1.839, 18.016], [9.749, 8.869, 14.125], [7.646, 4.449, 12.597], [5.242, 8.067, 8.91], [7.094, 4.025, 11.104], [1.756, 7.973, 11.634], [3.756, 8.474, 9.481], [8.5, 3.417, 5.368], [6.584, 8.789, 8.287], [10.195, 9.037, 12.561], [2.963, 3.653, 14.171], [1.533, 9.385, 7.307], [3.312, 3.668, 7.6], [7.314, 9.8, 9.336], [5.016, 1.929, 13.501], [0.505, 9.265, 9.7], [5.182, 1.82, 8.042], [1.346, 1.454, 12.511], [9.982, 1.655, 16.838], [4.963, 7.125, 11.77], [1.046, 8.33, 8.486], [1.317, 0.23, 11.455], [8.448, 9.635, 23.098], [4.95, 0.57, 24.625], [9.124, 4.017, 16.079], [9.873, 2.769, 20.42], [8.051, 1.889, 20.232], [4.777, 6.204, 17.676], [3.376, 9.802, 19.028], [4.893, 3.45, 15.819], [3.214, 5.324, 20.387], [10.195, 5.503, 22.816], [1.444, 4.384, 23.102], [3.198, 0.247, 22.813], [3.196, 5.494, 22.807], [8.36, 9.753, 20.929], [10.198, 0.252, 22.805], [10.492, 7.203, 18.96], [3.159, 3.444, 16.846], [6.698, 6.97, 24.198], [1.446, 0.569, 24.626], [1.598, 9.544, 20.919], [6.671, 0.081, 20.229], [1.443, 3.011, 24.576], [3.649, 4.455, 18.574], [6.897, 8.591, 19.205], [4.943, 3.012, 24.58], [10.5, 6.258, 20.731], [3.196, 2.968, 22.62], [6.335, 3.124, 18.169], [6.685, 3.676, 20.222], [8.445, 5.823, 24.632], [1.828, 6.886, 20.991], [1.162, 4.513, 20.86], [3.357, 5.564, 16.294], [8.81, 8.835, 17.222], [10.196, 8.226, 22.619], [6.697, 8.224, 22.615], [6.546, 7.232, 20.633], [10.198, 6.973, 24.204], [4.947, 5.821, 24.621], [3.199, 6.914, 18.943], [10.198, 2.976, 22.618], [8.538, 4.374, 20.982], [3.198, 6.968, 24.195], [3.197, 8.22, 22.611], [10.198, 1.719, 24.2], [6.699, 0.251, 22.808], [6.698, 1.717, 24.203], [1.54, 0.156, 19.284], [10.146, 10.215, 18.812], [8.448, 0.569, 24.626], [1.447, 9.634, 23.097], [3.197, 1.717, 24.204], [9.014, 8.597, 19.229], [4.597, 6.827, 20.979], [8.446, 8.264, 24.572], [3.292, 8.381, 20.472], [4.946, 8.262, 24.569], [8.449, 3.011, 24.574], [4.946, 4.38, 23.101], [6.698, 5.499, 22.81], [8.447, 4.386, 23.104], [1.644, 9.986, 17.173], [9.067, 10.225, 14.705], [6.318, 5.704, 19.256], [1.449, 8.263, 24.57], [4.948, 9.634, 23.098], [4.92, 4.288, 21.028], [10.189, 10.199, 16.637], [1.449, 5.822, 24.627], [5.494, 1.86, 20.185], [6.692, 2.972, 22.623], [8.573, 7.053, 20.672], [4.55, 5.176, 14.546], [0.426, 4.159, 14.183], [6.808, 8.394, 16.018], [7.004, 3.736, 15.91], [1.562, 7.207, 16.938], [3.92, 10.21, 16.949], [1.149, 3.714, 16.67], [4.569, 8.089, 16.963], [8.845, 1.375, 13.2], [4.537, 1.356, 11.041], [0.35, 1.485, 13.742], [5.976, 0.398, 18.183], [9.805, 3.666, 18.639], [7.249, 1.688, 14.598], [2.861, 1.245, 12.993], [6.522, 4.527, 13.757], [1.078, 1.878, 20.0], [5.138, 9.46, 21.002]]}, "structure_after_r2SCAN": {"cell_angstrom": [10.5, 10.5, 30.0], "elements": "O O Si O Si Si Si O O O O Si O O O O O O O Si O Si O Si O Si Si O O Si O Si O O O O O Si O O Si O Si Si O O Si O O O O Si Si O O O Si O Si O O O O O O O O Si O Si Si O Hf O O Hf O Hf O O Hf O Hf O O O O O Hf Hf O O Hf O O O O Hf O O Hf O O O O O O O Hf Hf O O O O Hf O Hf O Hf Hf O O Hf Hf Hf O O Hf O O Hf O Hf O O O O Hf O Hf O O O O Lu Sr Sr Lu Sr Lu O O Lu Sr O O O O O O O O", "tags": "011100011011011010010101011011011011110001000101111110110001100010011101221111111222212112211211212112111122122121222221122211212222211122112121111111111111111111", "positions_angstrom": [[1.367, 3.552, 9.398], [0.582, 8.555, 14.967], [6.746, 5.054, 9.909], [3.677, 3.266, 10.598], [2.68, 0.043, 7.603], [1.785, 3.06, 7.902], [7.221, 2.867, 6.287], [5.705, 10.216, 14.733], [7.906, 8.351, 11.327], [1.906, 1.447, 7.835], [6.762, 0.064, 12.164], [4.003, 2.252, 14.046], [5.672, 4.278, 8.99], [1.588, 6.25, 13.848], [6.148, 7.326, 12.902], [3.459, 10.0, 8.949], [3.845, 6.34, 12.499], [0.466, 3.497, 6.977], [2.461, 7.602, 8.929], [2.15, 6.362, 12.388], [6.526, 1.433, 5.886], [5.731, 1.693, 18.178], [8.234, 2.994, 7.639], [7.804, 9.936, 10.95], [9.153, 5.465, 6.909], [7.784, 7.31, 12.556], [10.412, 3.209, 16.832], [6.089, 9.77, 7.12], [9.031, 0.411, 11.091], [6.375, 0.757, 13.733], [8.081, 5.749, 9.228], [0.878, 9.041, 11.295], [1.777, 5.065, 11.482], [5.876, 3.805, 6.5], [1.336, 2.526, 11.714], [3.343, 1.519, 15.347], [5.821, 6.191, 10.646], [2.163, 3.622, 10.811], [10.291, 7.312, 8.222], [7.688, 7.738, 7.698], [4.943, 3.433, 7.811], [6.393, 5.621, 15.922], [8.811, 6.591, 8.03], [9.366, 3.856, 6.757], [3.839, 0.305, 6.456], [4.251, 8.398, 11.05], [5.399, 0.698, 6.852], [9.173, 3.414, 12.712], [8.392, 5.907, 12.091], [8.561, 7.71, 13.924], [4.203, 1.685, 17.674], [9.859, 8.755, 13.982], [7.928, 4.353, 12.4], [5.242, 8.067, 8.91], [7.211, 3.931, 10.977], [1.737, 7.677, 11.51], [3.756, 8.474, 9.481], [8.5, 3.417, 5.368], [6.584, 8.789, 8.287], [10.231, 8.906, 12.408], [3.3, 3.694, 13.723], [1.533, 9.385, 7.307], [3.312, 3.668, 7.6], [7.314, 9.8, 9.336], [5.409, 1.94, 13.18], [0.505, 9.265, 9.7], [5.182, 1.82, 8.042], [1.746, 1.169, 12.526], [10.226, 1.616, 16.596], [5.038, 7.106, 11.706], [1.046, 8.33, 8.486], [1.729, -0.135, 11.564], [8.836, 9.521, 22.708], [5.338, 0.456, 24.236], [9.429, 3.948, 15.765], [10.242, 2.641, 20.064], [8.449, 1.758, 19.823], [5.095, 6.123, 17.4], [3.731, 9.646, 18.622], [5.092, 3.218, 15.32], [3.564, 5.183, 20.066], [10.583, 5.389, 22.427], [1.832, 4.27, 22.712], [3.586, 0.133, 22.424], [3.584, 5.38, 22.418], [8.734, 9.614, 20.545], [10.586, 0.138, 22.416], [10.89, 7.068, 18.576], [3.447, 3.34, 16.614], [7.086, 6.856, 23.809], [1.834, 0.455, 24.237], [1.974, 9.458, 20.545], [7.052, -0.057, 19.859], [1.831, 2.897, 24.186], [4.052, 4.301, 18.293], [7.286, 8.424, 18.808], [5.331, 2.898, 24.19], [10.872, 6.084, 20.326], [3.584, 2.854, 22.23], [6.667, 2.977, 17.758], [7.06, 3.564, 19.852], [8.833, 5.708, 24.243], [2.17, 6.766, 20.65], [1.565, 4.364, 20.486], [3.699, 5.392, 16.041], [9.217, 8.716, 16.908], [10.584, 8.111, 22.23], [7.085, 8.11, 22.226], [6.947, 7.096, 20.281], [10.586, 6.859, 23.815], [5.335, 5.707, 24.232], [3.476, 6.761, 18.583], [10.586, 2.862, 22.229], [8.917, 4.246, 20.611], [3.586, 6.853, 23.805], [3.585, 8.106, 22.221], [10.586, 1.605, 23.81], [7.087, 0.137, 22.419], [7.086, 1.603, 23.814], [1.928, 0.062, 18.921], [10.538, 10.096, 18.48], [8.836, 0.455, 24.236], [1.835, 9.52, 22.708], [3.585, 1.603, 23.814], [9.424, 8.453, 18.884], [4.979, 6.715, 20.535], [8.834, 8.15, 24.182], [3.639, 8.246, 20.085], [5.334, 8.148, 24.18], [8.837, 2.897, 24.184], [5.334, 4.265, 22.711], [7.086, 5.384, 22.42], [8.835, 4.272, 22.714], [1.979, 9.974, 16.792], [9.161, 10.11, 14.524], [6.741, 5.539, 18.923], [1.837, 8.149, 24.181], [5.336, 9.519, 22.708], [5.31, 4.173, 20.656], [10.522, 10.172, 16.35], [1.837, 5.708, 24.238], [5.894, 1.722, 19.8], [7.08, 2.858, 22.233], [8.97, 6.918, 20.311], [4.88, 5.162, 14.279], [0.774, 3.993, 13.941], [7.093, 8.543, 15.969], [7.3, 3.618, 15.66], [1.844, 7.03, 16.497], [4.154, 10.136, 16.538], [1.454, 3.637, 16.398], [4.828, 7.958, 16.576], [9.218, 1.292, 13.031], [4.82, 1.344, 10.87], [0.705, 1.193, 13.731], [6.378, 0.245, 17.796], [10.134, 3.682, 18.345], [7.573, 1.648, 14.361], [3.291, 1.211, 12.867], [6.85, 4.43, 13.579], [1.451, 1.816, 19.522], [5.511, 9.343, 20.604]]}, "run_times": ["melt and quench of 2 cells with the learned potential PET-MAD, 64 runs (162 atoms): 1,963 to 6,374 s each on 4 vCPUs (AMD EPYC, Intel Xeon).", "r²SCAN relaxation, 128 runs (162 atoms): 132 to 959 s each on 16 vCPUs (AMD EPYC, Intel Xeon).", "HSE06 single point, 4 runs (162 atoms): 443 to 1,154 s each on 16 vCPUs (AMD EPYC, Intel Xeon)."]}